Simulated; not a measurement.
{"material": "amorphous HfO₂", "defect": "Si in place of Hf", "method": "These results are calculated by density functional theory, in the hybrid HSE06 unless a key names another functional. The film is modelled by 6 periodic cells, with no surface, which were chosen from 12 for a low energy and a wide gap. First the learned potential PET-MAD-S 1.6 quenched them from the melt at about 70 K/ps, with springs to keep hot anions from pairing. r²SCAN then aged each by keeping whichever of over 100 local disturbances lowered it, and r²SCAN+rVV10 relaxed it to zero stress. Plain r²SCAN then relaxed its atoms once more. Each site is a random Hf atom of a cell. The film only relaxes about the defect, and isn't melted or annealed with it, so an impurity that was there during growth may be bonded otherwise. Our plane-wave PAW DFT code relaxed each charge at fixed volume and spin, first in r²SCAN (500 eV) from distorted starts and from the neighbouring charges' structures, and then in HSE06 (450 eV) from the best of those, at Γ. Spin–orbit coupling and zero-point motion are left out. Charged cells have Kumagai and Oba's correction, and vertical levels that of Gake et al., both in our own code, with the film's dielectric constants from perturbation theory in r²SCAN, at Γ in one to three of its cells.", "known_error": "In our tests, mostly on vacancies, H and main-group guests in oxides and nitrides, a site's thermodynamic level in HSE06 moved by 0.05 eV in VASP at the same structures (root mean square), by 0.2 in a cell four times as large, and by 0.2 with 60% more starts, which moved a mean of six sites by 0.1. Most hardly moved, and a few by 1 eV or more. Those starts moved HSE06's vertical levels by 0.4 eV, and formation energies in both HSE06 and r²SCAN by 0.2, apart from two sites in Si₃N₄. Where we compared them, HSE06's gaps of such cells lay from about 1.5 eV under measured ones (SiO₂ and AlN) to about 1 over (Nb₂O₅), so whether a level near an edge is in a real film's gap isn't settled.", "check_against_measurements": "In HSE06, eleven vertical levels in amorphous oxides were 0.9 eV from measured absorption, photoemission and detrapping energies (root mean square), which misses our bar of 0.6, though an absorption also has the attraction that these leave out. The error in a change was 1.2 eV, against 2.1 for predicting none. HSE06's thermodynamic levels in two silicate glasses failed against redox potentials in melts: under 80% of pairs were in order, and changes were worse than predicting none. A melt compensates each charge and these cells don't, and the errors follow the defect's charge, by about 1 eV for each unit.", "definitions": "A level is the Fermi level at which two relaxed charges are equal in energy, whatever barrier lies between them. A vertical level keeps the atoms of its first charge, and has no attraction between electron and hole. Each method's edges are its own highest filled and lowest empty levels of the same cell with nothing added. They can be tail states, and they and the film's own traps can lie on the miscoordinated atoms that a fast quench leaves. U is the level at which a charge gains an electron less that at which it loses one. It is given only at sites where every carrier is on or beside the defect, and the spin on the Si changes in both steps with no bond between anions made or broken, so its mean needn't be the difference of the mean levels. A carrier counts as spread if under about half of it lies in a sphere of 15 atoms' volume. So small a cell can't hold a shallow, hydrogen-like state. A state with no unpaired electron is spin-restricted. Each method has its own state of each charge, which is the lowest that it found, except that one with a spread carrier has to be 0.7 eV lower to count, and one with a carrier trapped elsewhere 0.5 eV. Charges that weren't tried can be lower, as the film itself can trap further carriers. A bond is any contact within 0.45 Å of the covalent radii's sum that no third atom bridges at over 80°. Formation energies have the Fermi level at the method's own valence edge, and exchange atoms with Si and hcp Hf. They leave out what the glass itself gained, where undoing the defect shows a gain. If the Si held all the change, its formal valence would be the charge plus 4. An atom's spin or share is that in its Voronoi cell.", "charges_tried": ["+1", "0", "−1", "−2"], "site": "2 of 6", "place_angstrom": [7.77, 9.19, 8.01], "bonds_of_the_Hf_that_was_there_in_r2scan": "O at 1.98, O at 2.06, O at 2.19, O at 2.21, O at 2.24, O at 2.25, O at 2.31, O at 2.46 Å", "the_host_cells_atoms_by_number_of_bonds_in_r2scan": {"Hf": {"6": 9, "7": 20, "8": 6, "9": 1}, "O": {"2": 1, "3": 37, "4": 32, "5": 2}}, "structure_before_relaxing_made_from_the_r2scan_host": {"lattice_angstrom": [[10.716, 0.198, -0.135], [0.195, 10.856, 0.181], [-0.131, 0.181, 10.721]], "positions_angstrom": {"Hf1": [1.67, 3.96, 5.41], "Hf2": [6.84, 9.04, 3.73], "Hf3": [1.4, 0.49, 5.13], "Hf4": [10.37, 1.7, 2.47], "Hf5": [6.75, 5.89, 2.44], "Hf6": [5.94, 1.47, 8.75], "Hf7": [9.3, 11.17, 10.78], "Hf8": [10.06, 5.91, 7.61], "Hf9": [9.34, 3.9, 4.69], "Hf10": [2.89, 4.46, 9.14], "Hf11": [5.9, 4.32, 7.35], "Hf12": [5.94, 4.17, 10.67], "Hf13": [2.96, 1.64, 7.52], "Hf14": [10.06, 9.2, 4.92], "Hf15": [5.26, 6.97, 9.06], "Hf16": [3.14, 9.58, 9.57], "Hf17": [7.66, 6.71, 5.67], "Hf18": [6.6, 9.41, 0.5], "Hf19": [2.44, 4.19, 1.81], "Hf20": [4.82, 9.37, 6.46], "Hf21": [9.97, 4.2, 0.06], "Hf22": [1.61, 8.99, 2.24], "Hf23": [10.19, 6.52, 2.88], "Hf24": [6.88, 1.93, 2.2], "Hf25": [0.23, 10.12, 8.13], "Hf26": [4.4, 6.13, 4.87], "Hf27": [4.11, 7.13, 1.28], "Hf28": [2.0, 7.46, 6.84], "Hf29": [1.72, 1.21, 0.14], "Hf30": [8.98, 7.84, 10.76], "Hf31": [9.47, 2.66, 7.6], "Hf32": [4.57, 2.64, 4.63], "Hf33": [1.31, 6.86, 10.36], "Hf34": [4.22, 10.75, 2.73], "Hf35": [7.54, 0.67, 5.51], "O36": [5.91, 6.32, 6.53], "O37": [1.08, 9.46, 6.24], "O38": [8.3, 10.36, 4.19], "O39": [10.89, 7.74, 1.1], "O40": [1.42, 5.94, 8.25], "O41": [3.9, 3.96, 0.49], "O42": [8.36, 4.91, 6.44], "O43": [4.77, 8.72, 10.52], "O44": [1.63, 2.27, 1.87], "O45": [2.92, 12.92, 5.52], "O46": [9.86, 4.17, 8.78], "O47": [5.77, 6.01, 0.48], "O48": [3.08, 4.05, 3.8], "O49": [10.38, 2.18, 0.23], "O50": [2.34, 2.45, 9.4], "O51": [8.77, 2.79, 3.06], "O52": [10.02, 6.48, 9.68], "O53": [5.26, 10.09, 4.49], "O54": [4.22, 5.5, 7.98], "O55": [8.57, 6.46, 1.55], "O56": [6.48, 1.84, 4.32], "O57": [3.57, 8.38, 7.98], "O58": [6.67, 10.97, 7.29], "O59": [7.33, 10.84, 9.79], "O60": [0.13, 5.08, 4.43], "O61": [7.0, 8.8, 5.87], "O62": [0.42, 2.4, 4.34], "O63": [8.83, 2.14, 5.75], "O64": [1.35, 4.74, 10.56], "O65": [10.68, 10.97, 4.02], "O66": [6.36, 8.0, 1.96], "O67": [7.37, 2.75, 7.96], "O68": [8.59, 9.35, 1.06], "O69": [3.64, 8.67, 2.54], "O70": [2.53, 3.62, 7.25], "O71": [4.54, 1.8, 2.78], "O72": [8.55, 0.98, 1.52], "O73": [10.65, 4.05, 6.44], "O74": [2.51, 5.83, 5.66], "O75": [3.22, 0.0, 0.67], "O76": [6.55, 5.36, 8.98], "O77": [4.63, 5.95, 2.85], "O78": [8.79, 7.82, 4.11], "O79": [1.26, 8.44, 8.75], "O80": [4.18, 0.38, 8.78], "O81": [0.54, 10.55, 1.32], "O82": [3.32, 10.74, 6.54], "O83": [2.19, -0.24, 3.37], "O84": [8.21, 5.38, 3.88], "O85": [5.37, 4.34, 5.25], "O86": [2.31, 6.24, 1.68], "O87": [6.34, 3.89, 2.11], "O88": [6.27, 7.04, 4.18], "O89": [4.9, 2.24, 6.76], "O90": [5.87, 8.63, 8.04], "O91": [10.81, 4.87, 1.8], "O92": [6.27, 1.91, 0.17], "O93": [0.72, 1.14, 7.0], "O94": [8.09, 4.01, 0.23], "O95": [6.27, 10.57, 2.16], "O96": [10.72, 7.36, 6.23], "O97": [2.37, 8.43, 0.4], "O98": [3.75, 7.97, 5.53], "O99": [9.25, 10.14, 6.7], "O100": [8.51, 7.34, 7.49], "O101": [0.61, 8.02, 3.7], "O102": [9.55, 9.42, 9.36], "O103": [4.92, 3.32, 8.99], "O104": [7.22, 8.08, 9.89], "O105": [3.35, 6.57, 10.04], "O106": [1.63, 10.9, 9.43], "O107": [9.58, 1.03, 8.72], "Si108": [7.77, 9.19, 8.01]}}, "gap_in_hse06_ev": 5.43, "gap_in_r2scan_ev": 4.33, "levels": [{"charges": "+1/0", "above_valence_edge_in_hse06_ev": 0.97, "below_conduction_edge_in_hse06_ev": 4.46, "above_valence_edge_in_r2scan_ev": 0.3, "notes_on_hse06": ["Here the spin changes on the atoms beside the Si, and hardly on the Si itself."]}, {"charges": "0/−1", "above_valence_edge_in_hse06_ev": 4.65, "below_conduction_edge_in_hse06_ev": 0.78, "above_valence_edge_in_r2scan_ev": 3.8}, {"charges": "−1/−2", "above_valence_edge_in_hse06_ev": 3.72, "below_conduction_edge_in_hse06_ev": 1.72, "above_valence_edge_in_r2scan_ev": 2.99}, {"charges": "0/−2", "above_valence_edge_in_hse06_ev": 4.18, "below_conduction_edge_in_hse06_ev": 1.25, "above_valence_edge_in_r2scan_ev": 3.39}], "vertical_levels": [{"from_charge": "+1", "to_charge": "0", "above_valence_edge_in_hse06_ev": 2.83, "below_conduction_edge_in_hse06_ev": 2.6}, {"from_charge": "−1", "to_charge": "0", "above_valence_edge_in_hse06_ev": 1.87, "below_conduction_edge_in_hse06_ev": 3.56}, {"from_charge": "−1", "to_charge": "−2", "above_valence_edge_in_hse06_ev": 5.42, "below_conduction_edge_in_hse06_ev": 0.01}, {"from_charge": "−2", "to_charge": "−1", "above_valence_edge_in_hse06_ev": 2.1, "below_conduction_edge_in_hse06_ev": 3.33}], "u_by_charge_in_hse06_ev": {"−1": -0.93}, "states_in_hse06": [{"charge": "+1", "unpaired_electrons": 1, "carriers": "on or beside the defect", "lowest_of_the_charges_tried_at_fermi_levels": "below 0.97 eV", "formation_energy_in_r2scan_ev": 3.51, "correction_included_in_hse06_ev": -0.2, "bonds_of_the_added_Si": "O at 1.64, O at 1.68, O at 1.69, O at 1.79, O at 1.83 Å", "atoms_with_most_spin": [{"atom": "O100", "spin": 0.51, "from_the_added_atom_angstrom": 1.8, "bonds": "Si at 1.83, Hf at 2.29, Hf at 2.34 Å"}, {"atom": "O96", "spin": 0.49, "from_the_added_atom_angstrom": 3.2, "bonds": "Hf at 2.14, Hf at 2.19, Hf at 2.41 Å"}], "other_minima": [{"uncorrected_energy_over_this_in_hse06_ev": 0.12, "unpaired_electrons": 1, "carriers": "some trapped elsewhere in the film"}, {"uncorrected_energy_over_this_in_hse06_ev": 0.36, "unpaired_electrons": 1, "carriers": "some trapped elsewhere in the film"}], "unpaired_electrons_tried_in_either_method": [1], "starts": {"HSE06": 4, "r²SCAN": 11}, "largest_force_ev_per_angstrom": 0.039, "relaxed_positions_of_atoms_that_moved_over_0.15_angstrom": {"Hf4": [10.52, 1.64, 2.44], "Hf6": [6.15, 1.37, 8.86], "Hf7": [9.4, 11.04, 10.82], "Hf8": [10.03, 5.73, 7.69], "Hf11": [6.13, 4.41, 7.33], "Hf13": [3.41, 1.83, 7.41], "Hf15": [5.36, 7.06, 9.15], "Hf17": [7.84, 6.65, 5.56], "Hf20": [4.88, 9.69, 6.7], "Hf24": [7.22, 2.2, 1.94], "Hf26": [4.54, 6.27, 4.99], "Hf28": [2.27, 7.62, 6.93], "Hf31": [9.49, 2.48, 7.51], "Hf32": [4.5, 2.72, 4.37], "Hf35": [7.08, 0.99, 5.38], "O36": [6.08, 6.31, 6.53], "O37": [1.01, 9.21, 6.27], "O38": [8.2, 10.49, 4.42], "O40": [1.33, 5.98, 8.1], "O41": [3.87, 3.9, 0.29], "O46": [9.71, 4.02, 8.78], "O48": [2.95, 4.04, 3.71], "O50": [2.42, 2.42, 9.22], "O51": [8.98, 2.93, 2.89], "O53": [5.41, 10.26, 4.69], "O54": [4.37, 5.54, 8.09], "O55": [8.61, 6.25, 1.44], "O56": [6.48, 2.12, 3.88], "O57": [3.82, 8.43, 8.1], "O58": [6.92, 10.7, 7.26], "O59": [7.43, 10.9, 10.06], "O61": [7.18, 8.65, 5.79], "O63": [8.67, 2.17, 5.65], "O67": [7.37, 2.61, 7.84], "O70": [2.66, 3.72, 7.14], "O71": [4.22, 1.81, 2.66], "O72": [8.69, 0.89, 1.61], "O74": [2.56, 6.0, 5.65], "O76": [6.63, 5.28, 9.09], "O78": [8.74, 7.94, 3.83], "O79": [1.45, 8.43, 8.74], "O80": [4.41, 0.25, 8.56], "O82": [3.14, 10.78, 6.73], "O85": [5.17, 4.35, 5.39], "O87": [6.22, 4.02, 2.03], "O89": [5.18, 1.74, 6.18], "O90": [6.23, 8.63, 8.03], "O93": [0.3, 0.94, 6.88], "O94": [8.02, 3.6, 0.41], "O96": [9.91, 7.15, 6.1], "O98": [3.95, 8.12, 5.72], "O99": [9.19, 9.73, 6.93], "O100": [8.44, 7.45, 7.62], "O102": [9.9, 9.36, 9.68], "O103": [4.91, 3.08, 8.56], "O104": [7.13, 7.9, 10.12], "Si108": [7.67, 9.07, 7.29]}}, {"charge": "0", "unpaired_electrons": 0, "lowest_of_the_charges_tried_at_fermi_levels": "above 0.97 eV and below 4.18 eV", "formation_energy_in_r2scan_ev": 3.81, "bonds_of_the_added_Si": "O at 1.67, O at 1.69, O at 1.72, O at 1.76, O at 1.83 Å", "other_minima": [{"uncorrected_energy_over_this_in_hse06_ev": 0.09, "unpaired_electrons": 0}], "unpaired_electrons_tried_in_either_method": [0], "starts": {"HSE06": 3, "r²SCAN": 11}, "largest_force_ev_per_angstrom": 0.03, "relaxed_positions_of_atoms_that_moved_over_0.15_angstrom": {"Hf4": [10.52, 1.65, 2.47], "Hf6": [6.19, 1.33, 8.82], "Hf11": [6.07, 4.38, 7.35], "Hf13": [3.44, 1.78, 7.43], "Hf15": [5.37, 7.05, 9.13], "Hf20": [4.83, 9.46, 6.6], "Hf24": [7.24, 2.23, 1.94], "Hf32": [4.52, 2.71, 4.37], "Hf35": [7.13, 1.02, 5.43], "O38": [8.19, 10.47, 4.47], "O41": [3.88, 3.9, 0.31], "O50": [2.42, 2.4, 9.23], "O51": [9.0, 2.95, 2.9], "O53": [5.31, 10.23, 4.6], "O54": [4.4, 5.44, 8.19], "O56": [6.49, 2.08, 3.88], "O57": [3.78, 8.35, 8.06], "O58": [6.98, 10.74, 7.31], "O59": [7.44, 10.91, 10.08], "O63": [8.69, 2.21, 5.66], "O70": [2.68, 3.67, 7.15], "O71": [4.22, 1.82, 2.66], "O72": [8.7, 0.91, 1.63], "O76": [6.67, 5.27, 9.05], "O80": [4.4, 0.29, 8.66], "O82": [3.24, 10.77, 6.72], "O87": [6.2, 4.02, 2.03], "O89": [5.24, 1.82, 6.22], "O90": [6.2, 8.68, 8.07], "O93": [0.35, 1.03, 6.92], "O94": [8.05, 3.68, 0.42], "O99": [9.18, 9.7, 6.9], "O100": [8.37, 7.45, 7.43], "O102": [9.87, 9.41, 9.68], "O103": [4.93, 3.04, 8.59], "O104": [7.15, 7.91, 10.11], "Si108": [7.65, 9.04, 7.28]}}, {"charge": "−1", "unpaired_electrons": 1, "carriers": "on or beside the defect", "formation_energy_in_r2scan_ev": 7.61, "correction_included_in_hse06_ev": 0.33, "bonds_of_the_added_Si": "O at 1.65, O at 1.67, O at 1.70 Å", "atoms_with_most_spin": [{"atom": "Si108", "spin": 0.6}], "unpaired_electrons_tried_in_either_method": [1], "starts": {"HSE06": 1, "r²SCAN": 12}, "largest_force_ev_per_angstrom": 0.02, "relaxed_positions_of_atoms_that_moved_over_0.15_angstrom": {"Hf17": [7.73, 6.58, 5.55], "O36": [5.99, 6.23, 6.44], "O58": [6.46, 10.96, 7.15], "O59": [7.3, 10.99, 9.91], "O61": [7.16, 8.73, 5.89], "O90": [6.04, 8.51, 7.98], "O102": [9.86, 9.52, 9.65], "O104": [7.15, 7.95, 10.05], "Si108": [7.61, 8.72, 7.52]}}, {"charge": "−2", "unpaired_electrons": 0, "carriers": "on or beside the defect", "lowest_of_the_charges_tried_at_fermi_levels": "above 4.18 eV", "formation_energy_in_r2scan_ev": 10.6, "correction_included_in_hse06_ev": 0.81, "bonds_of_the_added_Si": "O at 1.71, O at 1.73, O at 1.75 Å", "unpaired_electrons_tried_in_either_method": [0, 2], "starts": {"HSE06": 1, "r²SCAN": 27}, "largest_force_ev_per_angstrom": 0.042, "relaxed_positions_of_atoms_that_moved_over_0.15_angstrom": {"Hf2": [6.98, 9.03, 3.58], "Hf17": [7.84, 6.6, 5.55], "Hf20": [4.86, 9.57, 6.61], "Hf25": [0.07, 10.08, 8.21], "Hf26": [4.52, 6.26, 4.95], "Hf30": [9.0, 7.97, 10.64], "O36": [6.09, 6.18, 6.39], "O42": [8.54, 4.84, 6.31], "O48": [3.01, 3.94, 3.72], "O53": [5.48, 9.92, 4.62], "O57": [3.75, 8.41, 8.06], "O58": [6.47, 10.96, 7.13], "O59": [7.31, 10.99, 9.91], "O61": [7.91, 8.68, 5.96], "O65": [10.75, 10.87, 3.92], "O78": [8.85, 7.84, 3.85], "O85": [5.18, 4.32, 5.27], "O88": [6.38, 7.15, 4.21], "O90": [6.22, 8.43, 7.8], "O98": [3.83, 8.04, 5.66], "O99": [9.54, 10.61, 6.46], "O100": [8.38, 6.93, 7.6], "O102": [10.08, 9.59, 9.9], "O104": [7.12, 7.97, 10.04], "Si108": [7.93, 8.57, 7.7]}}]}